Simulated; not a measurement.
{"formula": "Sc4C3", "space_group": "I-43d", "property": "infrared spectrum", "method": {"name": "r²SCAN, from the harmonic vibrations at Γ and the Born charges", "program": "dft", "known_error": "In our tests of r²SCAN on 200 measured infrared and Raman lines of 41 crystals, half of the frequencies were within 1.6% and nine in ten within 7%, soft ones worst, but no intensity was compared with a measurement."}, "notes": ["By symmetry, the optical modes are A1 + 3E, seen in Raman spectra alone; 5T2, seen in both Raman and infrared spectra; and 2A2 + 5T1, seen in neither.", "The lines are at their harmonic, transverse frequencies. Stability away from Γ wasn't calculated. Only some are described one by one, mostly the strongest. Intensities are areas, averaged over directions and for a mole of the formula as it's written. A relative one has the largest as 100, and is null where symmetry forbids the line. Only the main shares of the kinetic energy are given. A line with no motion named may still stretch bonds.", "The remaining notes are on the crystal's structure and ground state.", "In an intermetallic compound, boride, carbide or silicide of a transition metal, the gap in r²SCAN can be too wide as well as too narrow."], "caution": "Some of these results are doubtful; see the notes after them.", "values": {"infrared_active_lines": 5, "strongest_line_cm-1": 324, "its_intensity_km_per_mol": 6053, "total_intensity_km_per_mol": 17959, "highest_polar_longitudinal_frequency_cm-1": 660, "lines": [{"frequency_cm-1": 154, "symmetry": "T2", "relative_intensity": 25, "raman_active": true, "kinetic_energy": "Sc 70%, C 30%"}, {"frequency_cm-1": 188, "symmetry": "T2", "relative_intensity": 26, "raman_active": true, "kinetic_energy": "Sc 82%, C 18%"}, {"frequency_cm-1": 324, "symmetry": "T2", "relative_intensity": 100, "raman_active": true, "kinetic_energy": "Sc 51%, C 49%"}, {"frequency_cm-1": 484, "symmetry": "T2", "relative_intensity": 100, "raman_active": true, "kinetic_energy": "C 90%", "motion": "stretches Sc–C"}, {"frequency_cm-1": 594, "symmetry": "T2", "relative_intensity": 46, "raman_active": true, "kinetic_energy": "C 97%", "motion": "stretches Sc–C"}, {"frequency_cm-1": 604, "symmetry": "T1", "relative_intensity": null, "raman_active": false, "kinetic_energy": "C 98%", "motion": "stretches Sc–C"}], "all_absorbing_lines_cm-1": [154, 188, 324, 484, 594], "their_relative_intensities": [25, 26, 100, 100, 46]}, "structure": {"cell": {"a": 7.203}, "sites": [["Sc", "16c", 0.0491, 0.0491, 0.0491], ["C", "12a", 0.375, 0, 0.25]], "relaxed_in": "r²SCAN", "starting_structure": "a calculated one from the Materials Project"}, "ground_state": {"method": "r²SCAN", "program": "dft", "energy_above_hull_meV_per_atom": 0, "magnetic_order": "none"}, "notes_on_the_results": {"notes": ["The second strongest line, at 484 cm⁻¹, is 100% as strong as the strongest, so a small error could make them change places.", "The Born charges, as means over directions and each element's atoms, are 3.38 for Sc and −4.51 for C. A flat surface's strongest phonon polariton, at which the permittivity is −1, lies at 654 cm⁻¹."]}, "run_times": {"this_property": ["r²SCAN DFPT Γ-point phonons, permittivity and Born charges with their ground state (14 atoms, 6×6×6 k-mesh, 8×8×8 k-mesh for the field's response in a reduced basis): 5.0 min on 16 vCPUs (Intel Xeon)."]}}